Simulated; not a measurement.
{"formula": "Nb2PS10", "space_group": "P2_12_12", "property": "point defect", "of": {"defect": "F on S's site", "site": ["S", "4c", 0.1902, 0.7238, 0.0713]}, "method": {"name": "r²SCAN+rVV10 supercell at one k-point, searched from several starting structures in PBEsol, corrected for its size, and set against HSE06's band edges", "program": "VASP 6.6.1, with our DFT code for the band edges and the permittivity, and pydefect 0.10.1 for the correction", "known_error": "Twenty donors' levels were 0.15 eV from measured ones on average, but the seven deeper than 0.1 eV were 0.4 off and the worst 1.4; formation energies were 0.5 eV off for Schottky and Frenkel pairs, nearly all in halides, and a like calculation of neutral oxygen vacancies was 0.8 eV off."}, "notes": ["F₂ is taken as no richer than at 1000 K and 1 bar, and all else is at 0 K.", "Only the nearest neighbours are listed, so longer bonds may be left out.", "The remaining notes are on the crystal's structure and ground state.", "The gap in r²SCAN+rVV10 is typically 20 to 30% too narrow, by our tests."], "structure": {"cell": {"a": 12.991, "b": 13.84, "c": 7.195}, "sites": [["Nb", "4c", 0.0827, 0.2457, 0.4394], ["Nb", "4c", 0.2093, 0.748, 0.4314], ["P", "4c", 0.0571, 0.6539, 0.1226], ["S", "4c", 0.0601, 0.6187, 0.3997], ["S", "4c", 0.0663, 0.8128, 0.6464], ["S", "4c", 0.0655, 0.8765, 0.3901], ["S", "4c", 0.0716, 0.5327, 0.9455], ["S", "4c", 0.0736, 0.2718, 0.0804], ["S", "4c", 0.1508, 0.357, 0.6815], ["S", "4c", 0.1704, 0.1074, 0.596], ["S", "4c", 0.1902, 0.7238, 0.0713], ["S", "4c", 0.2001, 0.3869, 0.4196], ["S", "4c", 0.2211, 0.1325, 0.3328]], "relaxed_in": "r²SCAN+rVV10", "starting_structure": "a measured one from the Crystallography Open Database"}, "values": {"host_band_gap_eV": 2.36, "stable_charges": [1, -1], "further_charges_may_be_stable": true, "transition_levels": [{"charges": "+1/-1", "above_valence_band_eV": 0.71, "below_conduction_band_eV": 1.65}], "formation_energy_with_fermi_level_at_valence_band_top_eV": {"+1": 1.15, "0": 1.92, "-1": 2.57}, "formation_energy_with_fermi_level_in_mid_gap_eV": 1.39, "growth_for_these_energies": {"favours_the_defect": "most", "chemical_potentials_from_elements_at_0_K_eV": {"F": -3.33, "S": -0.12}, "in_equilibrium_with": ["solid NbS₃ from the Materials Project", "solid NbF₅ from the Materials Project", "solid NbP₂S₈ from the Materials Project"]}, "capture_of_a_carrier": {"charge_before": 1, "captures": "electron", "zero_phonon_line_eV": 1.59, "relaxation_energy_eV": 0.49, "mean_phonon_energy_meV": 22, "huang_rhys_factor": 22.2, "classical_barrier_to_nonradiative_capture_eV": 0.63, "emission_peak_if_radiative_eV": 1.1, "emission_width_at_300_K_eV": 0.38}}, "ground_state": {"method": "r²SCAN+rVV10", "program": "our DFT code", "energy_above_hull_meV_per_atom": 0, "magnetic_order": "none"}, "notes_on_the_results": {"notes": ["Charges from +1 to −1 were calculated, in a supercell of 104 atoms whose images lie 14.4 Å apart. There, at one mean-value k-point, away from Γ, VASP relaxed twelve defect structures with PBEsol, and then, with r²SCAN+rVV10, the best at each charge that the defect held. A relaxation stops, often at its first step in the second functional, once it is predicted to gain under 4 meV more in the first or 8 meV in the second, and that gain is counted. One that runs out of steps may have up to 50 meV left. The size correction (after Kumagai and Oba) uses a static permittivity of 4.8 to 7.5 by axis. Of three sites it is on the one that is lowest at a charge of +1, by 0.04 and 0.32 eV in PBEsol. Its other charges were started only there, and on another site its levels may differ. Of the ten sites that S has, only three were calculated.", "Aligned by the mean electrostatic potential, HSE06's valence-band top lies 0.38 eV below r²SCAN+rVV10's, and its conduction-band bottom 0.32 eV above r²SCAN+rVV10's, whose gap is 1.65 eV with the supercell's settings. Unless it is said below, a deep level stays put while those edges move, so its depth changes by that edge's shift.", "The level (+1/−1) takes more than one electron at once, but there the charge 0 lies 0.06 eV higher, so near that a negative U isn't shown.", "At a charge of +1, it has 1 P at 1.68 Å, where S had 1 P at 2.02 Å, and lies 0.5 Å off the site. At a charge of −1, it has 1 Nb at 2.01 Å, where S had 1 P at 2.02 Å (of which 1 P is now 2.57 Å away), and lies 0.8 Å off the site.", "At a charge of +1 the defect can capture an electron from the conduction-band bottom, which frees 1.59 eV. The atoms then move, by 5.9 amu^½ Å in mass-weighted distance, and give 0.49 eV to phonons, so the emission peaks at 1.10 eV. Of that relaxation, 0.03 eV is the correction for the cell's size, mostly for the ions' polarisation beyond it. The motion and its forces are only those within the cell. By the forces that set off that motion, the phonons' mean energy is 22 meV, and so the Huang–Rhys factor is 22. That makes the band 0.24 eV wide at half its height in the cold, and 0.38 eV at 300 K. The two states' parabolas cross 0.63 eV up, which is the classical barrier to capture without light. Any error in HSE06's gap passes into these energies. This capture is at the level (+1/0), 0.77 eV above the valence-band top and 1.59 eV below the conduction-band bottom. That isn't among the levels above, since the state at a charge of 0 misses being stable by 0.06 eV where it comes nearest. In that state, with one unpaired electron and 77% of the atoms' spin on one Nb, it has 1 P at 1.61 Å, where S had 1 P at 2.02 Å, and lies 0.6 Å off the site. Stiff modes rule the phonons' mean energy, so the Huang–Rhys factor is a lower bound. The electron is taken from its band's edge, though by this method it first traps itself in this crystal, by 0.27 eV, which would lower the zero-phonon line by as much. In our tests in GaN, this method's emission peaks were 0.15 to 0.9 eV too low."]}, "run_times": {"this_property": ["Our DFT code, r²SCAN single point (52 atoms, 8 k-points): 29 s on 4 vCPUs (Intel Xeon 6975P-C).", "Our DFT code, r²SCAN single point (52 atoms, 32 k-points): 21 s on 16 vCPUs (AMD EPYC).", "Our DFT code, r²SCAN single point with band energies, 2 runs (52 atoms, 8 k-points): 4 s (bands at 36 k-points) and 5 s (bands at 52 k-points) on one H100 GPU.", "Our DFT code, r²SCAN single point with band energies, 4 runs (52 atoms): from 34 s (16 k-points, bands at 4 k-points) to 1.9 min (8 k-points, bands at 8 k-points) on 4 vCPUs, summing to 4.8 min.", "Our DFT code, HSE06 single point with band energies (52 atoms, 4 k-points, bands at 3 k-points): 6.0 min on 32 vCPUs (AMD EPYC).", "Our DFT code, r²SCAN DFPT Γ-point phonons, permittivity and Born charges with their ground state (52 atoms, 16 k-points, further k-points of its own for the field's response): 8.5 min on 16 vCPUs (AMD EPYC).", "pydefect, finite-size charge corrections, 12 runs: 2 to 3 s each on 4 vCPUs (AMD EPYC), summing to 32 s.", "Its runs, timed or not, include those on the perfect crystal, and any on an element, but not those behind its hull of competing phases."]}}